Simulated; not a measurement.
{"material": "amorphous Y₀.₆Al₀.₄O₁.₅ on Si", "family": "amorphous insulators on silicon, germanium and other cubic channels", "design": {"channel": "Si", "host": "Y", "guest": "Al", "share": 0.4, "nitrogen": 0}, "what": "one cell of amorphous Y₀.₆Al₀.₄O₁.₅", "formula": "Al17Y25O63", "method": "Quenched from the melt with the learned potential PET-MAD, which also gave the vibrations, and relaxed with its cell in r²SCAN (our DFT code). The gap with vibrations is from one snapshot, so its difference from the gap at rest is noisy. A gap is at Γ. It passes over one filled level for every 20 anions, and up to as many empty ones that are spread over fewer than ten atoms. The optical permittivity is from r²SCAN in VASP.", "check_against_measurements": {"summary": "This method failed its check, against internal photoemission from one group on 12 channels and photoemission from seven groups on silicon. Between channels, a change in the insulator's conduction edge over the channel's valence edge was 0.68 eV off (root mean square), where 0.5 was allowed and predicting no change gives 0.70. A change of insulator was 0.69 eV off for electrons, against 0.64, and 0.87 for holes, against 0.92. Without silica, both were about twice as far off as predicting no change. Against internal photoemission, the conduction edges of insulators other than silica lay 0.5 eV too low on silicon, on average, and 0.5 eV too high on germanium. Barriers for holes were 0.7 eV too high on average, and Al₂O₃'s and HfO₂'s on silicon 0.9 to 2.3 eV too high. Nine of the alloy channels weren't compared, SiGe among them. The channel's gap, which the barrier for electrons subtracts, is unchecked, as are the density, the permittivity and the bonds.", "properties": {}}, "caveats": ["By our own rule, a cell is partly crystallised if its cations' strongest Bragg peak is over half a perfect crystal's. Glassy ones have 0.15 to 0.4 of it, and some lie between.", "The hybrid's gaps of these glasses can miss those of real films by about 2 eV either way. Silica's is 9.9 eV against a measured 8.9 (Afanas'ev and Stesmans, 2000)."], "quench_ps": 13.8, "partly_crystallised": false, "density_g_cm3": 4.258, "optical_permittivity_zz": 3.352, "gap_ev": {"r2scan": 4.242, "hse06": 5.248, "dielectric_dependent_pbe0": 6.423, "dielectric_dependent_pbe0_with_vibrations": 6.184}, "cations": {"Al": {"anions_around": 4.235, "median_bond_angstrom": 1.781}, "Y": {"anions_around": 6.44, "median_bond_angstrom": 2.296}}, "largest_force_left_ev_angstrom": 0.01, "structure_from_learned_potential": {"lattice_angstrom": [[11.286, 0.0, 0.0], [0.0, 11.286, 0.0], [0.0, 0.0, 11.286]], "sites_fractional": [["O", 0.2587, 0.2903, 0.5699], ["O", 0.8806, 0.7283, 0.1635], ["O", 0.0398, 0.9855, 0.6872], ["O", 0.1004, 0.7476, 0.2502], ["O", 0.352, 0.1968, 0.3727], ["O", 0.1103, 0.6138, 0.7854], ["Y", 0.6454, 0.7424, 0.7378], ["Y", 0.2174, 0.8498, 0.1244], ["Y", 0.7569, 0.1753, 0.5398], ["O", 0.4868, 0.371, 0.2407], ["Y", 0.0299, 0.3368, 0.9231], ["O", 0.5383, 0.594, 0.6695], ["O", 0.4072, 0.6923, 0.8703], ["Y", 0.0421, 0.7888, 0.8468], ["Y", 0.3629, 0.6713, 0.6514], ["O", 0.8238, 0.0967, 0.7367], ["Al", 0.5492, 0.4406, 0.6446], ["Y", 0.2587, 0.5706, 0.9177], ["O", 0.8432, 0.1291, 0.0997], ["O", 0.0435, 0.7664, 0.5105], ["Al", 0.5687, 0.475, 0.1397], ["Al", 0.5498, 0.7934, 0.1902], ["Y", 0.3625, 0.8797, 0.861], ["O", 0.2815, 0.9436, 0.2819], ["O", 0.1681, 0.0872, 0.4928], ["O", 0.5165, 0.8377, 0.3343], ["Al", 0.3774, 0.8815, 0.3886], ["O", 0.4351, 0.7962, 0.0797], ["O", 0.6881, 0.7844, 0.5574], ["O", 0.6073, 0.1938, 0.389], ["Al", 0.3898, 0.1688, 0.0594], ["O", 0.5087, 0.3535, 0.7651], ["O", 0.4236, 0.5358, 0.0648], ["O", 0.5101, 0.138, 0.1551], ["Y", 0.0808, 0.1759, 0.6597], ["O", 0.2786, 0.2207, 0.1511], ["Al", 0.6829, 0.0746, 0.7975], ["O", 0.4807, 0.8681, 0.706], ["O", 0.7835, 0.5903, 0.7271], ["Al", 0.3153, 0.1433, 0.5166], ["O", 0.3019, 0.4847, 0.7532], ["O", 0.6706, 0.8872, 0.1548], ["O", 0.0177, 0.5152, 0.5653], ["Y", 0.7836, 0.5191, 0.9169], ["Y", 0.6422, 0.3928, 0.4032], ["Al", 0.958, 0.0192, 0.1056], ["Al", 0.4709, 0.0079, 0.6377], ["O", 0.159, 0.701, 0.0166], ["O", 0.2999, 0.7688, 0.4678], ["O", 0.179, 0.9092, 0.9271], ["Y", 0.1383, 0.634, 0.412], ["O", 0.0364, 0.2584, 0.2628], ["Al", 0.8848, 0.9685, 0.6702], ["Y", 0.664, 0.0604, 0.0616], ["O", 0.672, 0.9492, 0.8957], ["O", 0.8282, 0.9965, 0.5228], ["O", 0.108, 0.363, 0.7458], ["O", 0.6322, 0.1795, 0.9044], ["O", 0.1125, 0.0551, 0.096], ["O", 0.8648, 0.8246, 0.7295], ["O", 0.9113, 0.4334, 0.0565], ["O", 0.9804, 0.5317, 0.2969], ["Y", 0.3188, 0.2934, 0.7732], ["Al", 0.1837, 0.0603, 0.9574], ["O", 0.6416, 0.678, 0.9364], ["O", 0.2318, 0.4467, 0.3516], ["O", 0.4653, 0.4232, 0.5093], ["O", 0.6249, 0.419, 0.9991], ["Y", 0.8541, 0.4283, 0.6508], ["O", 0.342, 0.048, 0.9782], ["Al", 0.311, 0.4153, 0.4863], ["Y", 0.7868, 0.8035, 0.0058], ["O", 0.6788, 0.357, 0.5986], ["Y", 0.0021, 0.3711, 0.4131], ["O", 0.9684, 0.9638, 0.2507], ["O", 0.6063, 0.0771, 0.6588], ["O", 0.9403, 0.2614, 0.5729], ["Y", 0.8558, 0.302, 0.19], ["Y", 0.1725, 0.1189, 0.2818], ["O", 0.8679, 0.3712, 0.8295], ["O", 0.9359, 0.9199, 0.9891], ["Al", 0.142, 0.5039, 0.6788], ["O", 0.9118, 0.6636, 0.9458], ["Y", 0.1664, 0.8972, 0.5653], ["O", 0.7054, 0.4401, 0.2204], ["O", 0.1464, 0.177, 0.8652], ["O", 0.8437, 0.7757, 0.3778], ["O", 0.4096, 0.2855, 0.9599], ["O", 0.2443, 0.5444, 0.5557], ["Y", 0.0198, 0.5963, 0.1032], ["Al", 0.4856, 0.2134, 0.2936], ["Y", 0.7908, 0.6037, 0.2856], ["Al", 0.9567, 0.8137, 0.2738], ["O", 0.2424, 0.8153, 0.7201], ["Al", 0.4958, 0.6657, 0.0005], ["Y", 0.867, 0.6953, 0.565], ["O", 0.5983, 0.6413, 0.1748], ["O", 0.7737, 0.5406, 0.4638], ["O", 0.8208, 0.3017, 0.3809], ["Y", 0.2958, 0.4064, 0.1727], ["Al", 0.5553, 0.315, 0.9072], ["O", 0.4042, 0.9954, 0.4958], ["Y", 0.7011, 0.8962, 0.4169], ["O", 0.1604, 0.4467, 0.0335], ["O", 0.3531, 0.1097, 0.6774]]}, "structure_after_r2scan": {"lattice_angstrom": [[11.126, 0.418, -0.145], [0.418, 11.31, 0.26], [-0.145, 0.26, 11.459]], "sites_fractional": [["O", 0.2754, 0.2739, 0.5675], ["O", 0.8971, 0.7458, 0.1628], ["O", 0.0216, 0.0362, 0.6759], ["O", 0.1119, 0.7062, 0.2515], ["O", 0.342, 0.1863, 0.3545], ["O", 0.1652, 0.6091, 0.7864], ["Y", 0.6371, 0.7416, 0.7309], ["Y", 0.2154, 0.8223, 0.1363], ["Y", 0.7774, 0.1913, 0.5193], ["O", 0.4797, 0.3433, 0.2493], ["Y", 0.0322, 0.3251, 0.9231], ["O", 0.53, 0.5858, 0.677], ["O", 0.4044, 0.6856, 0.8861], ["Y", 0.0649, 0.7677, 0.8461], ["Y", 0.349, 0.6798, 0.6838], ["O", 0.7744, 0.0761, 0.7052], ["Al", 0.5598, 0.4332, 0.6558], ["Y", 0.2932, 0.5319, 0.9465], ["O", 0.8509, 0.1535, 0.1701], ["O", 0.0388, 0.8029, 0.4433], ["Al", 0.5557, 0.4227, 0.1397], ["Al", 0.5374, 0.8299, 0.1846], ["Y", 0.3506, 0.8798, 0.8792], ["O", 0.2792, 0.9208, 0.2871], ["O", 0.1616, 0.0777, 0.4697], ["O", 0.5131, 0.8263, 0.3356], ["Al", 0.3773, 0.8704, 0.4035], ["O", 0.4201, 0.8104, 0.0764], ["O", 0.6951, 0.8297, 0.5717], ["O", 0.6189, 0.1418, 0.3939], ["Al", 0.4013, 0.1502, 0.0555], ["O", 0.5443, 0.3447, 0.7823], ["O", 0.4605, 0.5324, 0.0664], ["O", 0.5041, 0.119, 0.1702], ["Y", 0.1062, 0.1944, 0.6588], ["O", 0.2553, 0.1572, 0.1118], ["Al", 0.6588, 0.0464, 0.7985], ["O", 0.4542, 0.8451, 0.7077], ["O", 0.8048, 0.6092, 0.7125], ["Al", 0.3059, 0.1293, 0.4993], ["O", 0.3005, 0.4097, 0.8002], ["O", 0.6575, 0.9196, 0.1685], ["O", 0.0034, 0.5502, 0.5163], ["Y", 0.8004, 0.5356, 0.8981], ["Y", 0.6405, 0.4347, 0.4101], ["Al", 0.9474, 0.0495, 0.0974], ["Al", 0.4399, 0.9864, 0.6436], ["O", 0.17, 0.6878, 0.0112], ["O", 0.2982, 0.7731, 0.4988], ["O", 0.1772, 0.9356, 0.9743], ["Y", 0.1583, 0.6405, 0.4327], ["O", 0.0862, 0.2751, 0.2736], ["Al", 0.882, 0.9759, 0.6495], ["Y", 0.6909, 0.0896, 0.0966], ["O", 0.6662, 0.8971, 0.8516], ["O", 0.8425, 0.0089, 0.4981], ["O", 0.0672, 0.3856, 0.7273], ["O", 0.6378, 0.1425, 0.9161], ["O", 0.0401, 0.1429, 0.0225], ["O", 0.9488, 0.8282, 0.6792], ["O", 0.92, 0.4434, 0.0352], ["O", 0.928, 0.5073, 0.2568], ["Y", 0.3728, 0.2216, 0.788], ["Al", 0.1878, 0.0931, 0.9736], ["O", 0.647, 0.6601, 0.9223], ["O", 0.2309, 0.453, 0.3732], ["O", 0.4734, 0.4119, 0.5218], ["O", 0.6581, 0.3424, 0.0461], ["Y", 0.8771, 0.436, 0.6503], ["O", 0.3652, 0.065, 0.9367], ["Al", 0.3181, 0.4089, 0.5032], ["Y", 0.7652, 0.8105, 0.014], ["O", 0.6971, 0.3705, 0.5946], ["Y", 0.9995, 0.3894, 0.4013], ["O", 0.0293, 0.9502, 0.2073], ["O", 0.5242, 0.0851, 0.7143], ["O", 0.9517, 0.2761, 0.5553], ["Y", 0.8343, 0.3489, 0.1798], ["Y", 0.155, 0.0856, 0.2797], ["O", 0.8597, 0.3673, 0.8265], ["O", 0.8445, 0.9791, 0.0164], ["Al", 0.1824, 0.4777, 0.7135], ["O", 0.9145, 0.6822, 0.9405], ["Y", 0.13, 0.9093, 0.577], ["O", 0.6723, 0.4776, 0.2224], ["O", 0.1764, 0.1927, 0.8476], ["O", 0.8266, 0.804, 0.3588], ["O", 0.4357, 0.2805, 0.9791], ["O", 0.2573, 0.5283, 0.5869], ["Y", 0.023, 0.5941, 0.1035], ["Al", 0.493, 0.1902, 0.3047], ["Y", 0.7693, 0.6416, 0.2678], ["Al", 0.9745, 0.814, 0.2862], ["O", 0.2166, 0.832, 0.7426], ["Al", 0.5154, 0.6693, 0.0113], ["Y", 0.8665, 0.7153, 0.5404], ["O", 0.6211, 0.704, 0.1333], ["O", 0.742, 0.5814, 0.4461], ["O", 0.8077, 0.323, 0.3712], ["Y", 0.2521, 0.3438, 0.2165], ["Al", 0.5836, 0.2913, 0.9222], ["O", 0.4198, 0.9927, 0.4895], ["Y", 0.6827, 0.9335, 0.41], ["O", 0.1709, 0.4349, 0.0585], ["O", 0.2981, 0.0679, 0.6594]]}, "run_times": ["r²SCAN and HSE06 on the channel's crystal in our DFT code (8 atoms): 26 s on 16 vCPUs (Intel Xeon).", "melt, quench and vibrations of the glass with PET-MAD, 6 runs (105 atoms): 1,989 to 2,184 s each on 4 vCPUs (AMD EPYC).", "r²SCAN relaxation of the glass in our DFT code, 6 runs (105 atoms): 94 to 702 s each on 16 vCPUs (AMD EPYC, Intel Xeon).", "levels of the glass in our DFT code, once with HSE06 and twice with dielectric-dependent PBE0, 6 runs (105 atoms): 182 to 399 s each on 16 vCPUs (AMD EPYC, Intel Xeon).", "melt and quench of the insulator on the channel with PET-MAD, 10 runs (224 atoms): 549 to 5,176 s each on 16 vCPUs (AMD EPYC, Intel Xeon).", "r²SCAN relaxation of the stack in our DFT code, 10 runs (224 atoms): 84 to 418 s each on 16 vCPUs (AMD EPYC, Intel Xeon)."]}